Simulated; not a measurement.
{"material": "amorphous SiO₂/largely crystalline HfO₂ with an oxide layer of 50% Nb and 50% Y", "family": "dipole layers between amorphous silica and largely crystalline hafnia", "design": {"dopant": "Nb", "codopant": "Y", "share": 50}, "added_cations_1e14_per_cm2": {"Nb": 3.63, "Y": 3.63}, "method": "Learned potentials made this structure. NEP89 quenched the two films, and PET-MAD relaxed them, and then, with every mass set to 25 u, melted the middle of the stack at 5000 K, held it at 3200 K for 4.5 ps, cooled it to 1400 K in 9 ps and then to 100 K, and relaxed it. r²SCAN at 500 eV (PAW, Γ point, dipole correction) then relaxed it for up to 12 steps, towards 0.12 eV/Å. Atoms tagged 0 stayed where the potentials put them, and those tagged 2 moved as one body. The undoped stacks' and crystalline oxides' values were calculated beforehand in the DFT code, with the same PAW files. A threshold shift is the vacuum step of a blank, which is the same stack with a layer of HfO₂, less this stack's.", "check_against_measurements": "This method missed its check: for six elements, differences between mean shifts were 0.32 V off, where 0.25 was allowed and predicting no change gives 0.44. That supports a large change's direction, and not its size. The other quantities are unchecked. No measured shift was compared for Nb. Measured with Y alone, in other stacks: −0.14 V for 0.1 nm of its oxide, and −0.22 V for 0.7 nm (Zheng et al., IEEE Transactions on Electron Devices, 2022).", "limits": "There is no silicon channel, gate metal or fixed charge, and the layer was put at the interface by hand. The potentials have no explicit long-range electrostatics. PET-MAD's energies favour large dipoles more than r²SCAN's do, so it probably exaggerates differences between layers. The slab's free faces can set its gap. The melt's height is fixed by an assumed volume for each oxide, which the added thickness mostly repeats.", "note": "This is one small glass. Its step scatters from glass to glass by 0.6 to 1.2 V, depending on the layer, so only the mean of many is a prediction. A state's shares are as the DFT code divides it among the atoms, and another division would give other shares.", "zero_of_the_shifts": "The blank only adds HfO₂ to HfO₂, which should shift nothing, yet its vacuum step lies 0.26 ± 0.05 V from that of the stack with no layer, for an unknown cause. So the zero of these shifts is unsure by about that much, and those from the blank were mostly more negative than the measured ones. This layer's mean shift is negative from the blank and positive from the stack with no layer, so the calculation doesn't show which way it moves a threshold.", "threshold_shift_of_all_cells_V": {"mean": -0.158, "standard_error": 0.061, "cells": 126, "mean_from_the_stack_with_no_layer": 0.104}, "r2SCAN": {"vacuum_step_hafnia_less_silica_eV": -0.823, "slab_gap_eV": 3.408, "highest_filled_state_shares": {"O": 0.95, "Si": 0.0, "Hf": 0.02, "Nb": 0.01, "Y": 0.02}, "lowest_empty_state_shares": {"O": 0.34, "Si": 0.03, "Hf": 0.01, "Nb": 0.63, "Y": 0.01}, "threshold_shift_V": -0.467, "largest_force_left_eV_per_angstrom": 0.111, "dopants": {"Nb": {"effective_coordination_number": 4.65, "oxygen_bond_angstrom": 1.911, "share_of_its_oxygens_on_Si": 0.41, "share_of_its_oxygens_on_Hf": 0.29}, "Y": {"effective_coordination_number": 5.77, "oxygen_bond_angstrom": 2.288, "share_of_its_oxygens_on_Si": 0.24, "share_of_its_oxygens_on_Hf": 0.57}}, "Si_O_Si_bridges": 43, "oxygens_on_one_Si": 10, "O_O_bonds": 0}, "structure_from_the_learned_potentials": {"cell_angstrom": [10.5, 10.5, 30.0], "elements": "O Si O Si O O O Si Si Si Si O O O O O O O Si O O O O O O O O Si Si O O O Si Si Si Si O O O O O Si O Si Si O O Si O O O Si Si Si O O Si O O O O O O O O O O Si Si O O Si O O O Hf Hf O O O O Hf Hf O O Hf O O O Hf Hf O Hf O O O O O O Hf Hf Hf O Hf Hf O O O O O O O O O Hf Hf Hf O O O O Hf Hf O O O Hf O O Hf O Hf Hf O Hf O O O O Hf O O O O O O Nb O O Nb O Y Y Y O O O O O O Y O Nb O O O O Nb", "tags": "000111001000100001110011001000101100001100001110000111111100111110111110122111221122221221111121112222111211111111122221222222111121212122122222111111111111111111111111", "positions_angstrom": [[5.39, 8.342, 6.035], [2.246, 3.444, 6.118], [2.34, 6.485, 8.103], [1.976, 0.304, 12.945], [5.959, 7.342, 14.08], [8.851, 0.372, 11.004], [1.194, 2.421, 5.401], [0.856, 8.887, 6.617], [7.677, 6.661, 10.774], [4.861, 2.137, 6.733], [2.404, 6.354, 6.474], [0.125, 1.775, 7.726], [0.081, 1.394, 9.857], [1.341, 10.381, 6.18], [5.27, 7.155, 8.35], [6.27, 3.005, 6.745], [5.158, 4.375, 8.593], [4.222, 3.868, 10.766], [9.974, 1.55, 11.409], [7.669, 5.082, 14.44], [3.773, 2.955, 5.826], [7.704, 4.504, 8.629], [9.703, 3.678, 13.833], [3.748, 6.217, 14.907], [3.962, 6.274, 6.105], [1.108, 8.76, 8.214], [2.513, 7.888, 10.319], [6.443, 4.4, 7.598], [5.823, 9.786, 6.648], [7.312, 9.922, 6.059], [8.031, 2.125, 9.192], [1.628, 7.661, 5.878], [4.616, 6.507, 13.578], [8.025, 3.537, 10.059], [0.986, 2.712, 8.706], [5.941, 8.342, 9.206], [6.418, 5.698, 6.606], [5.719, 9.681, 8.277], [0.648, 1.128, 12.414], [9.185, 2.977, 11.288], [4.353, 1.982, 8.284], [0.433, 1.247, 6.222], [5.031, 0.62, 6.175], [8.786, 10.09, 6.612], [0.435, 4.716, 13.484], [4.999, 8.684, 10.546], [2.806, 9.908, 11.835], [1.553, 7.498, 9.116], [9.752, 8.802, 6.349], [9.444, 0.815, 5.76], [1.853, 4.984, 5.783], [5.526, 4.62, 11.344], [10.433, 5.168, 10.388], [3.573, 8.559, 11.324], [0.55, 4.988, 11.864], [6.553, 7.494, 17.16], [8.562, 3.776, 15.016], [6.756, 3.598, 11.098], [0.121, 3.906, 9.353], [8.699, 10.322, 8.228], [7.446, 7.891, 9.712], [6.189, 6.036, 10.83], [5.056, 5.124, 12.84], [0.347, 6.6, 9.744], [2.368, 2.631, 9.778], [2.088, 3.343, 7.717], [0.321, 6.116, 14.302], [8.984, 0.85, 9.413], [3.887, 3.223, 9.28], [8.224, 7.229, 12.203], [8.764, 5.375, 10.545], [5.295, 6.881, 6.748], [5.9, 9.407, 18.985], [7.791, 0.584, 24.595], [7.463, 9.334, 22.782], [4.543, 5.875, 20.503], [7.379, 0.566, 19.261], [0.781, 7.569, 20.97], [10.232, 0.589, 24.544], [4.934, 9.34, 22.585], [3.503, 7.711, 20.324], [2.005, 4.081, 19.218], [1.1, 4.084, 23.07], [2.54, 4.083, 24.597], [4.981, 7.588, 24.544], [8.936, 5.834, 24.17], [8.866, 0.549, 20.692], [7.791, 4.084, 24.599], [2.213, 2.334, 22.783], [9.871, 2.356, 20.474], [7.286, 7.616, 19.131], [1.682, 4.47, 16.975], [7.316, 4.117, 19.213], [6.077, 0.644, 20.914], [2.541, 0.583, 24.596], [5.868, 2.328, 18.798], [8.771, 7.593, 20.649], [0.857, 0.624, 20.898], [7.463, 2.335, 22.783], [3.685, 5.833, 24.172], [3.686, 9.332, 24.17], [6.35, 4.085, 23.072], [0.73, 5.912, 18.894], [9.937, 5.946, 20.49], [10.038, 9.282, 20.437], [2.213, 9.334, 22.782], [8.383, 2.352, 19.002], [5.961, 5.835, 19.109], [8.543, 5.931, 18.707], [0.835, 4.116, 20.901], [8.82, 4.194, 20.637], [1.223, 7.493, 16.769], [7.429, 2.606, 15.213], [3.791, 9.122, 15.187], [4.628, 2.36, 20.409], [1.099, 0.584, 23.071], [8.937, 2.334, 24.172], [10.232, 4.089, 24.541], [10.186, 2.341, 22.586], [6.057, 7.621, 20.923], [7.791, 7.584, 24.596], [1.1, 7.584, 23.068], [8.936, 9.334, 24.171], [2.54, 7.582, 24.595], [10.184, 9.343, 22.585], [10.184, 5.843, 22.585], [4.702, 9.303, 20.577], [3.543, 0.444, 20.355], [8.496, 9.324, 18.888], [2.166, 7.542, 18.582], [2.213, 5.833, 22.782], [1.969, 0.746, 19.076], [6.35, 7.584, 23.071], [3.853, 7.803, 17.545], [6.35, 0.583, 23.07], [6.071, 3.985, 20.877], [7.463, 5.833, 22.784], [10.232, 7.589, 24.541], [3.509, 4.104, 20.739], [3.686, 2.333, 24.172], [4.935, 2.34, 22.588], [4.981, 4.088, 24.543], [4.981, 0.586, 24.543], [4.934, 5.843, 22.587], [4.79, 1.065, 15.812], [6.608, 4.126, 17.214], [2.5, 3.509, 15.672], [2.907, 10.459, 17.394], [1.522, 9.823, 14.19], [7.808, 6.871, 14.057], [4.342, 3.609, 16.152], [1.986, 7.689, 14.813], [5.368, 9.269, 16.839], [10.057, 6.044, 16.902], [3.332, 5.622, 18.752], [3.192, 2.453, 18.888], [3.014, 1.272, 13.717], [3.716, 7.53, 12.628], [0.685, 2.362, 18.932], [1.077, 9.311, 19.019], [4.947, 5.858, 17.066], [1.803, 1.867, 16.026], [3.058, 0.318, 15.505], [6.894, 0.701, 17.181], [1.837, 4.035, 13.967], [9.307, 4.168, 16.351], [8.768, 7.586, 15.347], [6.111, 2.35, 16.621]]}, "structure_after_r2SCAN": {"cell_angstrom": [10.5, 10.5, 30.0], "elements": "O Si O Si O O O Si Si Si Si O O O O O O O Si O O O O O O O O Si Si O O O Si Si Si Si O O O O O Si O Si Si O O Si O O O Si Si Si O O Si O O O O O O O O O O Si Si O O Si O O O Hf Hf O O O O Hf Hf O O Hf O O O Hf Hf O Hf O O O O O O Hf Hf Hf O Hf Hf O O O O O O O O O Hf Hf Hf O O O O Hf Hf O O O Hf O O Hf O Hf Hf O Hf O O O O Hf O O O O O O Nb O O Nb O Y Y Y O O O O O O Y O Nb O O O O Nb", "tags": "000111001000100001110011001000101100001100001110000111111100111110111110122111221122221221111121112222111211111111122221222222111121212122122222111111111111111111111111", "positions_angstrom": [[5.39, 8.342, 6.035], [2.246, 3.444, 6.118], [2.34, 6.485, 8.103], [2.065, 0.401, 12.831], [6.071, 7.322, 14.003], [8.88, 0.393, 10.991], [1.194, 2.421, 5.401], [0.856, 8.887, 6.617], [7.72, 6.674, 10.721], [4.861, 2.137, 6.733], [2.404, 6.354, 6.474], [0.125, 1.775, 7.726], [0.108, 1.41, 9.848], [1.341, 10.381, 6.18], [5.27, 7.155, 8.35], [6.27, 3.005, 6.745], [5.158, 4.375, 8.593], [4.257, 3.856, 10.764], [9.995, 1.576, 11.398], [8.02, 5.186, 14.189], [3.773, 2.955, 5.826], [7.704, 4.504, 8.629], [10.08, 3.744, 13.76], [3.855, 6.255, 14.841], [3.962, 6.274, 6.105], [1.108, 8.76, 8.214], [2.535, 7.844, 10.312], [6.443, 4.4, 7.598], [5.823, 9.786, 6.648], [7.312, 9.922, 6.059], [8.077, 2.142, 9.171], [1.628, 7.661, 5.878], [4.726, 6.512, 13.507], [8.06, 3.546, 10.051], [0.986, 2.712, 8.706], [5.941, 8.342, 9.206], [6.418, 5.698, 6.606], [5.719, 9.681, 8.277], [0.678, 1.162, 12.382], [9.214, 3.002, 11.292], [4.353, 1.982, 8.284], [0.433, 1.247, 6.222], [5.031, 0.62, 6.175], [8.786, 10.09, 6.612], [0.749, 4.828, 13.368], [5.033, 8.688, 10.543], [2.818, 9.9, 11.749], [1.553, 7.498, 9.116], [9.752, 8.802, 6.349], [9.444, 0.815, 5.76], [1.853, 4.984, 5.783], [5.573, 4.602, 11.327], [10.454, 5.203, 10.338], [3.598, 8.554, 11.288], [0.681, 5.108, 11.755], [6.844, 7.727, 16.864], [8.885, 3.899, 14.867], [6.786, 3.572, 11.075], [0.121, 3.906, 9.353], [8.699, 10.322, 8.228], [7.46, 7.879, 9.64], [6.245, 6.03, 10.837], [5.123, 5.095, 12.826], [0.296, 6.64, 9.67], [2.374, 2.65, 9.776], [2.088, 3.343, 7.717], [0.67, 6.205, 14.226], [9.013, 0.858, 9.401], [3.9, 3.224, 9.283], [8.32, 7.332, 12.082], [8.786, 5.366, 10.53], [5.295, 6.881, 6.748], [6.224, 9.626, 18.71], [8.093, 0.84, 24.294], [7.765, 9.59, 22.48], [4.856, 6.107, 20.224], [7.679, 0.799, 18.965], [1.11, 7.816, 20.628], [10.534, 0.845, 24.243], [5.236, 9.596, 22.284], [3.82, 7.951, 20.074], [2.313, 4.32, 18.957], [1.402, 4.34, 22.769], [2.842, 4.339, 24.296], [5.283, 7.845, 24.242], [9.238, 6.09, 23.869], [9.165, 0.79, 20.395], [8.093, 4.34, 24.298], [2.515, 2.59, 22.481], [10.178, 2.595, 20.173], [7.6, 7.864, 18.855], [1.971, 4.73, 16.711], [7.64, 4.371, 18.913], [6.378, 0.896, 20.614], [2.843, 0.839, 24.295], [6.167, 2.561, 18.492], [9.08, 7.848, 20.365], [1.16, 0.896, 20.591], [7.765, 2.592, 22.482], [3.987, 6.09, 23.87], [3.988, 9.589, 23.869], [6.652, 4.342, 22.77], [1.041, 6.118, 18.639], [10.229, 6.186, 20.204], [10.341, 9.546, 20.13], [2.515, 9.59, 22.481], [8.677, 2.588, 18.711], [6.279, 6.085, 18.834], [8.85, 6.178, 18.43], [1.13, 4.354, 20.621], [9.12, 4.434, 20.345], [1.456, 7.759, 16.609], [7.749, 2.737, 14.99], [4.078, 9.327, 14.917], [4.937, 2.604, 20.122], [1.401, 0.84, 22.77], [9.239, 2.591, 23.871], [10.534, 4.346, 24.239], [10.488, 2.597, 22.285], [6.372, 7.873, 20.632], [8.093, 7.84, 24.295], [1.402, 7.84, 22.767], [9.238, 9.59, 23.87], [2.842, 7.839, 24.293], [10.486, 9.599, 22.284], [10.486, 6.099, 22.284], [5.007, 9.546, 20.287], [3.851, 0.683, 20.047], [8.819, 9.567, 18.588], [2.433, 7.774, 18.398], [2.515, 6.089, 22.481], [2.29, 1.006, 18.768], [6.652, 7.84, 22.769], [4.121, 8.042, 17.32], [6.652, 0.84, 22.769], [6.375, 4.227, 20.569], [7.765, 6.089, 22.483], [10.534, 7.845, 24.24], [3.812, 4.342, 20.478], [3.988, 2.589, 23.871], [5.237, 2.596, 22.287], [5.283, 4.344, 24.242], [5.283, 0.842, 24.241], [5.236, 6.099, 22.286], [5.101, 1.316, 15.445], [6.91, 4.362, 16.924], [2.864, 3.805, 15.432], [3.289, 10.694, 17.126], [1.699, 10.011, 14.155], [7.97, 6.994, 13.944], [4.696, 3.819, 15.924], [2.241, 7.903, 14.702], [5.635, 9.504, 16.584], [10.394, 6.205, 16.641], [3.641, 5.862, 18.503], [3.512, 2.71, 18.606], [3.18, 1.4, 13.416], [3.792, 7.528, 12.58], [0.993, 2.62, 18.632], [1.396, 9.59, 18.737], [5.24, 6.123, 16.836], [2.226, 2.15, 15.821], [3.386, 0.55, 15.235], [7.13, 0.883, 16.908], [2.197, 4.162, 13.677], [9.552, 4.316, 16.231], [9.055, 7.71, 15.122], [6.391, 2.576, 16.376]]}, "run_times": ["melt and quench of 2 cells with the learned potential PET-MAD, 64 runs (168 atoms): 2,430 to 6,181 s each on 4 vCPUs (AMD EPYC, Intel Xeon).", "r²SCAN relaxation, 128 runs (168 atoms): 105 to 1,023 s each on 16 vCPUs (AMD EPYC, Intel Xeon).", "HSE06 single point, 4 runs (168 atoms): 433 to 1,474 s each on 16 vCPUs (AMD EPYC, Intel Xeon)."]}